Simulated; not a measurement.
{"formula": "Mg2MnN2", "space_group": "C2/m", "property": "band gap and magnetic moments under pressure", "method": {"name": "r²SCAN, from cells of slightly less and more volume with the shape and atoms relaxed, at 0 K", "program": "dft", "known_error": "In our tests of r²SCAN on nine mostly stiff crystals without moments, the gap's dE/d ln V was on average 1.0 eV from the measured one and its dE/dP 7 meV per GPa, though a soft crystal's error per GPa can be many times that, and those tests say nothing of a magnet's slopes."}, "notes": ["The remaining notes are on the crystal's structure and ground state.", "r²SCAN can choose the wrong magnetic order, or give one to a crystal that really has none."], "caution": "The crystal's structure or ground state is in some doubt; see the notes after the results.", "structure": {"cell": {"a": 9.769, "b": 4.241, "c": 6.203, "beta": 112.93}, "sites": [["Mg", "4i", 0.0114, 0, 0.2287], ["Mg", "4i", 0.3319, 0, 0.9286], ["Mn", "4i", 0.3487, 0, 0.4002], ["N", "4i", 0.1791, 0, 0.1064], ["N", "4i", 0.4972, 0, 0.7206]], "relaxed_in": "r²SCAN", "starting_structure": "a calculated one from the Materials Project"}, "values": {"gap_slope_with_pressure_meV_per_GPa": 20.2, "gap_slope_with_log_volume_eV": -1.94, "least_direct_gap_slope_with_log_volume_eV": -1.28, "log_moment_slope_with_log_volume": 0.35, "hydrostatic_bulk_modulus_GPa": 95.7}, "ground_state": {"method": "r²SCAN", "program": "dft", "energy_above_hull_meV_per_atom": 64, "band_gap_eV": 0.31, "magnetic_order": "antiferromagnetic"}, "notes_on_the_results": {"notes": ["With 1% less and more volume (steps of 0.01 in ln V), and the shape and atoms relaxed, in the same magnetic order, the pressure changes by +1.00 and −0.91 GPa, which is a bulk modulus of 95.7 GPa. Each 1% of volume changes a by 0.52%, b by 0.13% and c by 0.55%, and the angles too.", "The r²SCAN gap changes by +20 meV when squeezed and by −19 meV when stretched, so dE/d ln V is −1.94 eV and dE/dP is 20.2 meV per GPa.", "The least direct gap changes by +14 meV when squeezed and by −12 meV when stretched, so its dE/d ln V is −1.28 eV and its dE/dP is 13.4 meV per GPa.", "The integral of the spin density's size, which is 0.79 μB per atom, changes by −0.36% when squeezed and by +0.34% when stretched, so d ln m/d ln V is 0.35.", "The remaining notes are on the crystal's structure and ground state.", "Without a U, the gap in r²SCAN of a compound with moments on an open d shell can be several times too narrow."]}, "run_times": {"this_property": ["r²SCAN relaxation in a fixed cell, 9 runs (10 atoms, 360 k-points, spin-polarised): from 15 s (3 steps) to 46 s (6 steps) on 16 vCPUs (AMD EPYC), summing to 4.6 min.", "r²SCAN single point with band energies, 3 runs (10 atoms, 360 k-points, bands at 85 k-points, spin-polarised): 15 to 17 s each on 16 vCPUs (AMD EPYC), summing to 49 s.", "Together these used 87 vCPU-minutes."]}}